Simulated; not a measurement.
{"formula": "BaSrZnTe3", "space_group": "Pnma", "property": "relaxed structure and formation energy", "method": {"name": "r²SCAN+rVV10", "program": "dft"}, "notes": ["A learned potential took the relaxation's first steps, and DFT finished it. No distortion of lower symmetry was looked for, except any that an order of spins or orbitals brings, so the crystal may be unstable against one.", "The values with spin–orbit coupling rest on a further run, with no atom moved. All the others leave it out.", "The hull is built from a list of measured and predicted phases of these elements, in the same method. Most of those were relaxed by a learned potential and then loosely by DFT, which in a few left the potential's cell as it was.", "A label such as Te1 counts that element's sites, in the structure's order.", "Our list of phases has no other structure of this formula, so none was compared.", "The gap in r²SCAN+rVV10 is typically 20 to 30% too narrow, by our tests.", "With spin–orbit coupling a gap in r²SCAN+rVV10 is usually too narrow, so it needn't be nearer the real one than the gap without."], "caution": "Some of these results are doubtful; see the notes after them.", "values": {"formation_energy_eV_per_atom": -1.523, "energy_above_hull_meV_per_atom": 39, "cohesive_energy_eV_per_atom": 3.75, "band_gap_eV": 1.69, "gap_is_direct": true, "least_direct_gap_eV": 1.69, "density_g_per_cm3": 5.44, "volume_Å3_per_atom": 34.26, "magnetic_order": "none", "formation_energy_with_spin_orbit_eV_per_atom": -1.516, "band_gap_with_spin_orbit_eV": 1.44, "least_direct_gap_with_spin_orbit_eV": 1.44, "dimensions_of_bonding": 3, "is_polar": false, "nearest_neighbours_Å": {"Zn–Te": 2.63, "Sr–Te": 3.27, "Ba–Te": 3.51}, "neighbours": {"Ba": "7 Te at 3.51 to 3.56 Å", "Sr": "7 Te (6 at 3.27 to 3.39 and 1 at 4.06 Å) and 3 Zn (1 at 3.99 and 2 at 4.01 Å)", "Zn": "4 Te (1 at 2.63, 1 at 2.65 and 2 at 2.75 Å) [ZnTe₄ tetrahedron, angles 107 to 114°]", "Te1": "1 Zn at 2.65 Å, 1 Sr at 3.33 Å and 4 Ba (2 at 3.51 and 2 at 3.53 Å)", "Te2": "1 Zn at 2.63 Å, 3 Sr (2 at 3.27 and 1 at 4.06 Å) and 2 Ba at 3.55 Å", "Te3": "2 Zn at 2.75 Å (114° apart), 3 Sr at 3.39 Å and 1 Ba at 3.56 Å"}, "shortest_distances_of_other_pairs_Å": {"Ba–Zn": 3.82}, "lowest_mixture_of_other_formulas": [{"formula": "BaTe", "space_group": "Fm-3m", "share_of_atoms": 0.333, "formation_energy_eV_per_atom": -2.114, "structure_is_from": "the Materials Project"}, {"formula": "SrTe", "space_group": "Fm-3m", "share_of_atoms": 0.333, "formation_energy_eV_per_atom": -2.04, "structure_is_from": "the Materials Project"}, {"formula": "ZnTe", "space_group": "F-43m", "share_of_atoms": 0.333, "formation_energy_eV_per_atom": -0.534, "structure_is_from": "the Materials Project"}], "energy_above_that_mixture_meV_per_atom": 39}, "structure": {"cell": {"a": 9.917, "b": 4.608, "c": 17.998}, "sites": [["Ba", "4c", 0.0797, 0.25, 0.206], ["Sr", "4c", 0.2763, 0.25, 0.9581], ["Zn", "4c", 0.1418, 0.25, 0.6347], ["Te", "4c", 0.1866, 0.25, 0.78], ["Te", "4c", 0.3683, 0.25, 0.559], ["Te", "4c", 0.4969, 0.25, 0.1017]], "relaxed_in": "r²SCAN+rVV10", "before_relaxation": {"source": "a calculated one from the Open Quantum Materials Database", "space_group": "Pnma", "cell": {"a": 10.014, "b": 4.657, "c": 18.167}, "sites": [["Ba", "4c", 0.0797, 0.25, 0.2068], ["Sr", "4c", 0.2765, 0.25, 0.9595], ["Zn", "4c", 0.1403, 0.25, 0.6349], ["Te", "4c", 0.1862, 0.25, 0.7805], ["Te", "4c", 0.3683, 0.25, 0.5595], ["Te", "4c", 0.4988, 0.25, 0.1012]]}}, "notes_on_the_results": {"notes": ["Through its 7 Te, Ba shares faces with 2 Ba, edges with 2 Ba, 5 Sr and 4 Zn, and corners with 4 Ba and 3 Sr. Through its 7 Te, Sr shares edges with 5 Ba, 6 Sr and 3 Zn, and corners with 3 Ba and 4 Zn. Through its 4 Te, Zn shares edges with 4 Ba and 3 Sr, and corners with 4 Sr and 2 Zn (Zn–Te–Zn 114°).", "The formation energy is relative to bcc Ba, fcc Sr (ferromagnetic in r²SCAN+rVV10, unlike the real metal; the moments lower that metal by about 8 meV per Sr atom), hcp Zn and trigonal Te.", "No moments survive from a start with parallel spins.", "The band gap is direct, at Γ.", "Its band edges weren't searched for again with spin–orbit coupling, so its gap with that may be too wide."], "on_the_method": {"known_error": "On compounds with a large volume per atom in our tests, it missed measured formation enthalpies by 0.06 eV per atom and volumes by 1.7% on average. Its competing phases and elements may have used any of our builds. Put on one zero, their energies agreed within 0.13 meV per atom in nine of ten, but about one magnetic run in fifty ended in another state."}}, "run_times": {"relaxation_and_ground_state": ["The learned potential PET-MAD, first guess at the structure, which DFT may not use (24 atoms): 11 s on 4 vCPUs (AMD EPYC).", "r²SCAN+rVV10 single point, 2 runs (24 atoms): 15 s (12 k-points, spin-polarised) and 15 s (60 k-points) on 16 vCPUs (AMD EPYC).", "r²SCAN+rVV10 single point (24 atoms, 8 k-points): 18 s on 4 vCPUs (AMD EPYC).", "r²SCAN+rVV10 relaxation (24 atoms, 12 k-points, 5 steps): 23 s on 16 vCPUs (AMD EPYC).", "r²SCAN+rVV10 single point with band energies (24 atoms, 12 k-points, bands at 36 k-points): 23 s on 16 vCPUs (AMD EPYC).", "r²SCAN+rVV10 single point with band energies (24 atoms, 12 k-points, bands at 4 k-points): 22 s on 4 vCPUs (AMD EPYC).", "r²SCAN+rVV10+SOC single point with band energies (24 atoms, 8 k-points, bands at 12 k-points): 47 s on 16 vCPUs (AMD EPYC).", "Together these used 36 vCPU-minutes."]}}